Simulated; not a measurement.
{"formula": "Li2GeAt4", "space_group": "C2/m", "property": "spin–orbit splittings at the band edges", "method": {"name": "r²SCAN with spin–orbit coupling", "program": "dft", "known_error": "In our tests on 11 semiconductors with no atom heavier than tellurium, r²SCAN's split-off energies were typically 5% under the measured ones (in Carrier and Wei, arXiv:cond-mat/0403409), while its gaps are usually too narrow, and its spin splittings have had only one test against measurement (Sakano et al., arXiv:1205.3005)."}, "notes": ["The bands, and so the gap, were made self-consistent with spin–orbit coupling, with no atom moved.", "The crystal has an inversion, which with time reversal keeps every level twofold, so no band's spins are split.", "Coordinates of k are in the reciprocal axes of the conventional cell.", "The remaining notes are on the crystal's structure and ground state.", "Nearly all the compounds of At from which the hull is built are copies of like elements' compounds, so a missing competing phase is likelier than usual.", "Spin–orbit coupling, left out unless a result names it, is strong in At. In our r²SCAN tests it raised four astatides' formation energies by 0.2 eV per At atom, lowered KAtF₄'s by as much, and narrowed the astatides' gaps by up to 0.9 eV.", "The gap in r²SCAN+rVV10 is typically 20 to 30% too narrow, by our tests.", "With spin–orbit coupling a gap in r²SCAN+rVV10 is usually too narrow, so it needn't be nearer the real one than the gap without."], "caution": "The crystal's structure or ground state is in some doubt; see the notes after the results.", "structure": {"cell": {"a": 16.009, "b": 4.342, "c": 7.619, "beta": 117.99}, "sites": [["Li", "4i", 0.2589, 0, 0.3152], ["Ge", "2a", 0, 0, 0], ["At", "4i", 0.1176, 0, 0.4548], ["At", "4i", 0.3684, 0, 0.0289]], "relaxed_in": "r²SCAN+rVV10", "starting_structure": "a guess, made by putting other elements into a known structure and scaling its cell"}, "values": {"r²SCAN_gap_without_the_coupling_eV": 1.75, "r²SCAN_gap_with_the_coupling_eV": 1.21, "valence_top_at": "zone-boundary point k = (1, 0, 0)", "conduction_bottom_at": "zone-boundary point k = (1, 0, 0)", "valence_spin_splitting_meV": 0, "valence_spin_splitting_coefficient_α_eV_Å": 0, "conduction_spin_splitting_meV": 0, "conduction_spin_splitting_coefficient_α_eV_Å": 0}, "ground_state": {"method": "r²SCAN+rVV10", "program": "dft", "energy_above_hull_meV_per_atom": 36, "magnetic_order": "none"}, "notes_on_the_results": {"notes": ["Without the coupling, neither edge is a threefold level that lies clear of the other bands, so no split-off energy is given.", "The remaining notes are on the crystal's structure and ground state.", "The crystal's relaxation moved far from the starting structure."]}, "run_times": {"this_property": ["r²SCAN single point, 2 runs (7 atoms): 10 s (48 k-points) and 24 s (200 k-points) on 4 vCPUs (Intel Xeon).", "r²SCAN single point with band energies, 3 runs (7 atoms, 48 k-points): from 10 s (bands at 15 k-points) to 23 s (bands at 92 k-points) on 4 vCPUs (Intel Xeon), summing to 44 s.", "r²SCAN+SOC single point with band energies (7 atoms, 48 k-points, with a search for the band edges over many further k-points): 5.0 min on 16 vCPUs (Intel Xeon).", "Together these used 85 vCPU-minutes."]}}